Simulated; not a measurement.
{"formula": "Sr2H3I", "space_group": "P-3m1", "property": "dielectric response", "method": {"name": "r²SCAN perturbation theory, at 0 K", "program": "dft", "known_error": "In our tests against measurements, in r²SCAN, electronic permittivities of main-group and closed-shell compounds were typically 4% too high (65 crystals), and static ones under 20 were 4% off (85, mostly measured at room temperature)."}, "notes": ["The indices and the reflectance, at normal incidence, hold well below the gap and above the vibrations, and the polarisability is by Clausius and Mossotti's relation. A single permittivity is a mean over directions, and the single index and the reflectance follow from the mean electronic permittivity. The principal indices are listed lowest first, and the birefringence is their spread.", "Tensors have x along a and y in the plane of a and b, and a Born tensor is that of the atom at its site's listed position, with a row for each direction of the field. An element's sites are numbered in the structure's order.", "The listed frequencies are harmonic, at Γ and transverse, with each degenerate set given once. Stability away from Γ wasn't calculated.", "The values leave out spin–orbit coupling.", "The remaining notes are on the crystal's structure and ground state.", "The gap in r²SCAN is typically 20 to 30% too narrow, by our tests."], "caution": "Some of these results are doubtful; see the notes after them.", "values": {"static_permittivity": 11.2, "electronic_permittivity": 4.18, "ionic_permittivity": 7.03, "refractive_index": 2.04, "principal_refractive_indices": [2.018, 2.057, 2.057], "birefringence": 0.039, "reflectance_below_the_gap": 0.118, "electronic_polarisability_Å3_per_formula_unit": 14.6, "static_permittivity_tensor": [[12.4, 0, 0], [0, 12.4, 0], [0, 0, 8.75]], "electronic_permittivity_tensor": [[4.23, 0, 0], [0, 4.23, 0], [0, 0, 4.07]], "born_charges_e": [{"site": "Sr", "mean": 2.24, "tensor": [[2.26, 0, 0], [0, 2.26, 0], [0, 0, 2.2]]}, {"site": "H1", "mean": -1.17, "tensor": [[-1.25, 0, 0], [0, -1.25, 0], [0, 0, -1.0]]}, {"site": "H2", "mean": -1.06, "tensor": [[-1.1, 0, 0], [0, -1.1, 0], [0, 0, -0.99]]}, {"site": "I", "mean": -1.2, "tensor": [[-1.08, 0, 0], [0, -1.08, 0], [0, 0, -1.44]]}], "infrared_active_frequencies_cm-1": [73, 103, 474, 645, 802, 964], "permittivity_that_each_adds": [1.19, 0.84, 4.07, 0.23, 0.49, 0.22], "other_optical_frequencies_cm-1": [94, 167, 817, 915], "highest_polar_longitudinal_frequency_cm-1": 1024}, "structure": {"cell": {"a": 4.237, "c": 7.672}, "sites": [["Sr", "2d", "1/3", "2/3", 0.1785], ["H", "1a", 0, 0, 0], ["H", "2d", "1/3", "2/3", 0.8568], ["I", "1b", 0, 0, 0.5]], "relaxed_in": "r²SCAN", "starting_structure": "a calculated one from the Materials Project"}, "ground_state": {"method": "r²SCAN", "program": "dft", "energy_above_hull_meV_per_atom": 2, "magnetic_order": "none"}, "notes_on_the_results": {"notes": ["The k-mesh may be coarse for the vibrations. It wasn't refined further, since a small error in their forces would change the static permittivity by under 4%.", "Of the 7.03 that the ions add to the mean permittivity, 4.07 comes from the vibration at 474 cm⁻¹ (kinetic energy 99% H), 1.19 from that at 73 cm⁻¹ (58% I and 41% Sr) and 0.84 from that at 103 cm⁻¹ (58% I and 42% Sr). The polar vibrations' mean frequency, weighted by what each adds and taken over inverse squares, is 147 cm⁻¹.", "The lowest optical vibration's kinetic energy is 58% I and 41% Sr, and the highest one's 100% H.", "The structure's symmetry forbids piezoelectricity."]}, "run_times": {"this_property": ["r²SCAN DFPT Γ-point phonons, permittivity and Born charges with their ground state (6 atoms, 81 k-points, 300-point k-mesh for the density and further k-points of its own for the field's response): 30 s on 4 vCPUs (AMD EPYC)."]}}